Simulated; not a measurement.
{"formula": "InTe2", "space_group": "Cmcm", "property": "electric field gradients and quadrupole couplings", "method": {"name": "r²SCAN+rVV10", "program": "dft", "known_error": "In our tests on 74 crystals, 83 quadrupole couplings of various elements lay typically 10% from the measured ones, and within 25% four times in five, though small ones can be far off."}, "notes": ["The gradients are for atoms at rest. Vzz is the tensor's principal value of largest size. A coupling is the size of eQVzz/h, for the isotope's tabulated quadrupole moment Q (Stone, IAEA, INDC(NDS)-0833, 2021). A site's number counts its element's sites in the structure's order.", "Spin–orbit coupling is left out, which can move the gradients at and beside In and Te. In our tests it moved some heavy elements' by next to nothing, and Bi's in Bi₂Se₃ by over half."], "caution": "Some of these results are doubtful; see the notes after them.", "values": {"sites": {"In": {"Vzz_1e21_V_per_m2": 3.78, "asymmetry": 0.16, "Vzz_axis": "along c (towards a neighbouring Te)", "isotope": "115In", "quadrupole_coupling_size_MHz": 70.5, "highest_NQR_line_MHz": 11.7}, "Te1": {"Vzz_1e21_V_per_m2": 45.0, "asymmetry": 0.1}, "Te2": {"Vzz_1e21_V_per_m2": 4.48, "asymmetry": 0.47}}}, "structure": {"cell": {"a": 4.268, "b": 14.565, "c": 5.943}, "sites": [["In", "4c", 0, 0.1635, 0.25], ["Te", "4c", 0, 0.5165, 0.25], ["Te", "4c", 0, 0.8053, 0.25]], "relaxed_in": "r²SCAN+rVV10", "starting_structure": "a calculated one from the Alexandria database"}, "ground_state": {"method": "r²SCAN+rVV10", "program": "dft", "energy_above_hull_meV_per_atom": 67, "magnetic_order": "none"}, "notes_on_the_results": {"notes": ["By Löwdin's projections, In's p orbital along the axis of Vzz holds 0.57 electrons, and the two across it 0.60 each on average. These counts move charge from anions to cations, so they compare only between sites with like neighbours, and to about 0.03 electron. In our tests an imbalance of under 0.2 electron followed the gradient poorly.", "At Te1 and Te2, a coarser mesh of k-points may change the gradient by up to a quarter, or by 0.04 × 10²¹ V/m² where it is small."]}, "run_times": {"this_property": ["r²SCAN+rVV10 single point with electric field gradients, 2 runs (6 atoms): 11 s (1,050 k-points) and 18 s (2,240 k-points) on 16 vCPUs (AMD EPYC).", "r²SCAN+rVV10 single point (6 atoms, 480 k-points): 25 s on 4 vCPUs (AMD EPYC).", "Together these used 9.4 vCPU-minutes."]}}